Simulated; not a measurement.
{"formula": "BaYSn2", "space_group": "P4/mmm", "property": "orbital make-up of the electronic states", "method": {"name": "r²SCAN, with Löwdin's projections of the states", "program": "our DFT code", "known_error": "In our tests on 61 crystals, our DFT code and VASP agreed within 0.05 eV on a centre and 1 point on a share nine times in ten, but another choice of orbitals often changes a share by 10 to 60% of itself, and typically moves a centre by 0.1 eV, or by 0.3 for an early metal's d and 0.7 for a metal's p."}, "notes": ["Our DFT code projects the states on free atoms' orbitals, made orthogonal by Löwdin's method, and our own script averages over energy, so counts and shares are approximate.", "A shell's centre is the mean energy of the middle 80% of its filled states, over all its element's atoms, and its marks are the means around their 10% and 90% points. Its count includes its share of the bonds, so a formally empty shell has one too.", "Energies are from the Fermi level, and states are counted down to −17 eV. A shell may have gaps between its marks, so its centre is a mean and needn't be a level. Weight in a distant band can pull a mark far out, and the centre too.", "Densities of states are of both spins, and are converged to about 5%, except beside narrow peaks and in dips. Those at the Fermi level are averaged over about 0.1 eV, so beside a steep edge they take in its tail.", "The rest of the states lies in shells that aren't named, such as most elements' outer s, or in no orbital, as between the atoms. Most metals' empty p shells aren't projected on, so their neighbours' counts and shares take in part of that weight.", "The empty d shell of Ba is projected on for the shares, and not for the counts.", "The d shells of Ba and Y are wide enough to take in part of the neighbours' states, so their weight in the filled states and at the Fermi level can be too high.", "These states are calculated without spin–orbit coupling, which would split Ba 5p and Sn 5p."], "values": {"filled_shells": {"Ba 5p": {"electrons_per_atom": 6.0, "centre_eV": -14.43, "lower_mark_eV": -14.7, "upper_mark_eV": -14.2}, "Y 4d": {"electrons_per_atom": 2.1, "centre_eV": -2.28, "lower_mark_eV": -7.1, "upper_mark_eV": -0.4}, "Sn 5s": {"electrons_per_atom": 1.5, "centre_eV": -7.23, "lower_mark_eV": -8.7, "upper_mark_eV": -4.1}, "Sn 5p": {"electrons_per_atom": 3.2, "centre_eV": -2.07, "lower_mark_eV": -4.7, "upper_mark_eV": -0.6}}, "states_at_the_fermi_level_per_eV_per_atom": 0.48, "mean_states_per_eV_per_atom_in_ranges_from_the_fermi_level": {"−1.5 to 0 eV": 0.54, "−0.3 to 0 eV": 0.44, "0 to 0.3 eV": 0.54, "0 to 1.5 eV": 0.79}, "shares_at_the_fermi_level_percent": {"Sn 5p": 40, "Ba 5d": 29, "Y 4d": 24, "Sn 5s": 2, "the rest": 5}, "states_at_the_fermi_level_per_eV_per_atom_of_its_element": {"Ba 5d": 0.55, "Y 4d": 0.47, "Sn 5s": 0.02, "Sn 5p": 0.39}}, "structure": {"cell": {"a": 4.124, "c": 7.547}, "sites": [["Ba", "1a", 0, 0, 0], ["Y", "1b", 0, 0, 0.5], ["Sn", "2h", 0.5, 0.5, 0.305]], "relaxed_in": "r²SCAN", "starting_structure": "a calculated one from the Alexandria database"}, "ground_state": {"method": "r²SCAN", "program": "our DFT code", "energy_above_hull_meV_per_atom": 108, "magnetic_order": "none"}, "notes_on_the_results": {"notes": ["Within 1.5 eV of the Fermi level the density of states, per eV and atom and averaged over about 0.1 eV, is highest (1.13) at +1.25 eV. Within 1.5 eV of the Fermi level it is lowest (0.43) at −0.30 eV."]}, "run_times": {"this_property": ["Our DFT code, r²SCAN single point with density of states, 2 runs (4 atoms, 405 k-points, 2,304-point k-mesh for the density of states): 18 to 60 s each on 4 vCPUs.", "Of these, the runs added for the analysis of the shells (methods run: r²SCAN) used 72 vCPU-seconds.", "Of these, the runs added for the analysis of the Fermi level (methods run: r²SCAN) used 4.0 vCPU-minutes.", "A calculation may also rest on runs that weren't added for it."]}}